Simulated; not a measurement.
{"formula": "Sc4Ru5Sn", "space_group": "P4/mmm", "property": "Mössbauer parameters", "of": {"nucleus": "99Ru"}, "method": {"name": "r²SCAN", "program": "dft", "known_error": "In our tests its isomer shifts missed 11 measured ones by 0.06 mm/s on average, of a range of 1.9."}, "notes": ["The parameters are for atoms at rest. Velocities are for the γ ray of 89.4 keV. The coupling is eQVzz, for the excited level's tabulated quadrupole moment Q of +231 mb (Stone, IAEA, INDC(NDS)-0833, 2021). A site's number counts its element's sites in the structure's order.", "The isomer shift is against Ru metal, from the density at the nucleus by a straight line that is fitted to the measured shifts of 11 sites. Four of those are complex ions, which we calculated in salts of our own choice. We haven't compared this nucleus's calculated couplings with measured ones.", "Spin–orbit coupling is left out, which can move the gradients at and beside Sn. In our tests it moved some heavy elements' by next to nothing, and Bi's in Bi₂Se₃ by over half."], "caution": "Some of these results are doubtful; see the notes after them.", "structure": {"cell": {"a": 3.205, "c": 15.877}, "sites": [["Sc", "2g", 0, 0, 0.1002], ["Sc", "2g", 0, 0, 0.3006], ["Ru", "1c", 0.5, 0.5, 0], ["Ru", "2h", 0.5, 0.5, 0.2009], ["Ru", "2h", 0.5, 0.5, 0.403], ["Sn", "1b", 0, 0, 0.5]], "relaxed_in": "r²SCAN", "starting_structure": "a calculated one from the Alexandria database"}, "values": {"sites": {"Ru1": {"isomer_shift_mm_per_s": -0.12, "quadrupole_coupling_mm_per_s": 0.0, "Vzz_1e21_V_per_m2": -0.031, "asymmetry": 0, "Vzz_axis": "along c"}, "Ru2": {"isomer_shift_mm_per_s": -0.13, "quadrupole_coupling_mm_per_s": -0.04}, "Ru3": {"isomer_shift_mm_per_s": -0.5, "quadrupole_coupling_mm_per_s": -0.13, "Vzz_1e21_V_per_m2": -1.62, "asymmetry": 0, "Vzz_axis": "along c"}}, "mean_isomer_shift_mm_per_s": -0.27}, "ground_state": {"method": "r²SCAN", "program": "dft", "energy_above_hull_meV_per_atom": 45, "magnetic_order": "none"}, "notes_on_the_results": {"notes": ["At Ru2, a coarser mesh of k-points changes the quadrupole coupling by 0.02 mm/s.", "So its gradient, in 10²¹ V/m², isn't given as a value: Vzz = −0.49 along c and η = 0.", "By Löwdin's projections, Ru1's d orbitals hold 7.63 electrons, and dxy + dx²−y² − (dxz + dyz)/2 − dz² is −0.02, with z along the axis of Vzz; Ru2's d orbitals hold 7.63 electrons, and dxy + dx²−y² − (dxz + dyz)/2 − dz² is +0.01, with z along the axis of Vzz; Ru3's d orbitals hold 7.64 electrons, and dxy + dx²−y² − (dxz + dyz)/2 − dz² is −0.07, with z along the axis of Vzz. These counts move charge from anions to cations, so they compare only between sites with like neighbours, and to about 0.03 electron. A positive imbalance makes Vzz more positive, but uneven p orbitals, which aren't counted, often outweigh it."]}, "run_times": {"this_property": ["r²SCAN single point with electric field gradients (10 atoms, 2,592 k-points): 14 s on 16 vCPUs (AMD EPYC).", "r²SCAN single point with electric field gradients (10 atoms, 1,176 k-points): 31 s on 4 vCPUs (AMD EPYC).", "r²SCAN single point (10 atoms, 512 k-points): 21 s on 4 vCPUs (AMD EPYC).", "Together these used 7.2 vCPU-minutes."]}}